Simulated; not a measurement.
{"formula": "MnSiPO", "space_group": "Pmc2_1", "property": "magnetic ground state among collinear orders", "method": {"name": "r²SCAN", "program": "dft", "known_error": "On insulators without a U in our tests, it told rightly whether a magnet has a net moment or is an antiferromagnet in 124 of 135, missed measured ordered moments by 0.4 μB on average, and gave an order to 9 of 22 that really have none. Its competing phases and elements may have used one too. Put on one zero, their energies agreed within 0.13 meV per atom in nine of ten, but about one magnetic run in fifty ended in another state."}, "notes": ["The moments are spins alone, and a site's is that within a sphere whose radius is about 0.4 of its atom's shortest bond.", "The crystal's relaxation began in space group Pmc2_1 with 8 atoms in the primitive cell, and didn't keep that symmetry."], "caution": "Some of these results are doubtful; see the notes after them.", "values": {"magnetic_order": "antiferromagnetic", "kind_of_order_is_decided_in_this_method": true, "net_moment_μB_per_formula_unit": 0.0, "site_moments_μB": {"Mn": [3.76, -3.76]}, "list_of_orders_from_another_structure_or_filling": [{"order": "spins opposed in half of the Mn–Mn pairs at 2.79 Å, half at 3.48 Å and half at 6.88 Å", "energy_meV_per_magnetic_atom": -36}, {"order": "spins opposed in half of the Mn–Mn pairs at 2.79 Å, none at 3.48 Å and half at 6.88 Å", "energy_meV_per_magnetic_atom": -33}, {"order": "spins opposed in half of the Mn–Mn pairs at 2.79 Å, all at 3.48 Å and half at 6.88 Å", "energy_meV_per_magnetic_atom": -33}, {"order": "spins opposed in all of the Mn–Mn pairs at 2.79 Å, all at 3.48 Å and all at 6.88 Å", "energy_meV_per_magnetic_atom": -4.2}, {"order": "parallel spins", "energy_meV_per_magnetic_atom": 0}, {"order": "the ground state's order (spins opposed in all of the Mn–Mn pairs at 2.79 Å, none at 3.48 Å and all at 6.88 Å)", "energy_meV_per_magnetic_atom": 4.3}]}, "structure": {"cell": {"a": 7.166, "b": 7.997, "c": 4.576}, "sites": [["Mn", "4c", 0.1845, 0.0921, 0.9958], ["Si", "2a", 0, 0.3748, 0.4109], ["Si", "2b", 0.5, 0.378, 0.4162], ["P", "4c", 0.2513, 0.2144, 0.4984], ["O", "2a", 0, 0.4416, 0.073], ["O", "2b", 0.5, 0.4377, 0.0746]], "relaxed_in": "r²SCAN", "starting_structure": "a calculated one from the Open Quantum Materials Database"}, "ground_state": {"method": "r²SCAN", "program": "dft", "energy_above_hull_meV_per_atom": 342}, "notes_on_the_results": {"notes": ["By their coarse meshes of k-points, the list's energies can be several meV off.", "The runs in the list of orders had another structure, spin state or filling of the orbitals than the ground state, so their energies don't measure the coupling of its spins.", "Spins are parallel out to 2.64 Å, and opposed in all of the Mn–Mn pairs at 2.72 Å and in all at 3.79 Å. The spins form alternating (001) layers, 2.3 Å apart.", "This is the lowest state found from 16 collinear starts. The list's distances and energies, per Mn, are from rougher runs with fewer k-points, on the structure to which parallel spins first relaxed. With the two compared states relaxed and with the full k-points, this state lies 168 meV per Mn below parallel spins. The order that is lowest in the list ends 128 meV per Mn above this one. The list leaves out further states, from −2.8 up.", "This order ends lower than in the list, after a relaxation that strains the crystal by up to 2.9% and shifts atoms by up to 0.46 Å.", "Parallel spins gain 34 meV per Mn by a distortion that changes the crystal's symmetry, to which an opposed order led, and the comparison allows for that.", "Without a U, the gap in r²SCAN of a compound with moments on an open d shell can be several times too narrow."]}}